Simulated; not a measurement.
{"formula": "Y2Se3", "space_group": "P2_1/m", "property": "relaxed structure and formation energy", "method": {"name": "r²SCAN+rVV10", "program": "dft"}, "notes": ["A learned potential took the relaxation's first steps, and DFT finished it. No distortion of lower symmetry was looked for, except any that an order of spins or orbitals brings, so the crystal may be unstable against one.", "The hull is built from a list of measured and predicted phases of these elements, in the same method. Most of those were relaxed by a learned potential and then loosely by DFT, which in a few left the potential's cell as it was.", "In our tests the cohesive energies of 22 transition metals missed by 0.4 eV per atom on average, and a compound carries its elements' errors in proportion.", "A label such as Y1 counts that element's sites, in the structure's order.", "The formation energy is relative to hcp Y (ferromagnetic in r²SCAN+rVV10, unlike the real metal; the moments lower that metal by about 40 meV per Y atom) and trigonal Se.", "The gap in r²SCAN+rVV10 is typically 20 to 30% too narrow, by our tests."], "structure": {"cell": {"a": 7.103, "b": 4.117, "c": 10.027, "beta": 99.83}, "sites": [["Y", "2e", 0.1537, 0.25, 0.142], ["Y", "2e", 0.2672, 0.25, 0.5312], ["Se", "2e", 0.5161, 0.25, 0.3311], ["Se", "2e", 0.7693, 0.25, 0.0212], ["Se", "2e", 0.9324, 0.25, 0.651]], "relaxed_in": "r²SCAN+rVV10", "before_relaxation": {"source": "a calculated one from the Alexandria database", "space_group": "P2_1/m", "cell": {"a": 7.181, "b": 4.143, "c": 10.228, "beta": 100.6}, "sites": [["Y", "2e", 0.1469, 0.25, 0.1444], ["Y", "2e", 0.268, 0.25, 0.5293], ["Se", "2e", 0.5136, 0.25, 0.3331], ["Se", "2e", 0.7688, 0.25, 0.0134], ["Se", "2e", 0.9365, 0.25, 0.6501]]}}, "values": {"formation_energy_eV_per_atom": -2.132, "energy_above_hull_meV_per_atom": 60, "cohesive_energy_eV_per_atom": 5.49, "band_gap_eV": 1.89, "gap_is_direct": true, "least_direct_gap_eV": 1.89, "density_g_per_cm3": 4.77, "volume_Å3_per_atom": 28.89, "magnetic_order": "none", "dimensions_of_bonding": 3, "is_polar": false, "nearest_neighbours_Å": {"Y–Se": 2.74}, "neighbours": {"Y1": "6 Se at 2.74 to 3.06 Å [YSe₆ octahedron, uneven bonds, angles 79 to 98°]", "Y2": "6 Se at 2.79 to 2.95 Å [YSe₆ octahedron, angles 82 to 103°]", "Se1": "4 Y (2 at 2.79, 1 at 2.89 and 1 at 2.93 Å)", "Se2": "3 Y (2 at 2.74 and 1 at 2.79 Å)", "Se3": "5 Y (1 at 2.84, 2 at 2.95 and 2 at 3.06 Å)"}, "shortest_distances_of_other_pairs_Å": {"Y–Y": 3.85}, "lowest_mixture_of_other_formulas": [{"formula": "Y5Se7", "space_group": "C2/m", "share_of_atoms": 0.758, "formation_energy_eV_per_atom": -2.182, "structure_is_by_analogy": true}, {"formula": "Y8Se15", "space_group": "Amm2", "share_of_atoms": 0.242, "formation_energy_eV_per_atom": -1.936, "structure_is_by_analogy": true}], "energy_above_that_mixture_meV_per_atom": -9}, "measured": ["Measured on Y2Se3 (Fddd): density 5.13 g/cm³."], "notes_on_the_results": {"notes": ["Through its 6 Se, Y1 shares a face with 1 Y, edges with 4 Y, and corners with 6 Y (Y–Se–Y 124 to 139°). Through its 6 Se, Y2 shares a face with 1 Y, edges with 6 Y, and corners with 6 Y (Y–Se–Y 124 to 139°).", "The crystal lies 60 meV per atom above another structure of this formula, one from the Materials Project in space group Fddd. That structure has a formation energy of −2.192 eV per atom and 28.6 Å³ per atom, and is listed with 20 atoms in its primitive cell. On its own mesh of k-points, that structure's gap is 1.6 eV in r²SCAN+rVV10. The Materials Project or the COD lists a sample in that space group.", "No moments survive from a start with parallel spins.", "The band gap is direct, at Γ."], "on_the_method": {"known_error": "On compounds with a large volume per atom in our tests, it missed measured formation enthalpies by 0.06 eV per atom and volumes by 1.7% on average. Its competing phases and elements may have used any of our builds. Put on one zero, their energies agreed within 0.13 meV per atom in nine of ten, but about one magnetic run in fifty ended in another state."}}, "run_times": {"relaxation_and_ground_state": ["The learned potential PET-MAD, first guess at the structure, which DFT may not use (10 atoms): 15 s on 4 vCPUs (AMD EPYC).", "r²SCAN+rVV10 single point (10 atoms, 36 k-points, spin-polarised): 24 s on 4 vCPUs (Intel Xeon).", "r²SCAN+rVV10 single point (10 atoms, 144 k-points): 10 s on 16 vCPUs (Intel Xeon).", "r²SCAN+rVV10 relaxation (10 atoms, 36 k-points, 6 steps): 11 s on 16 vCPUs (Intel Xeon).", "r²SCAN+rVV10 single point with band energies (10 atoms, 36 k-points, bands at 92 k-points): 10 s on 16 vCPUs (Intel Xeon).", "r²SCAN+rVV10 single point with band energies, 2 runs (10 atoms, 36 k-points): 15 s (bands at 8 k-points) and 18 s (bands at 13 k-points) on 4 vCPUs (Intel Xeon).", "Together these used 13 vCPU-minutes."]}}